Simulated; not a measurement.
{"formula": "La2CuIn8", "space_group": "P4/mmm", "property": "electric field gradients and quadrupole couplings", "method": {"name": "r²SCAN", "program": "dft", "known_error": "In our tests on 74 crystals, 83 quadrupole couplings of various elements lay typically 10% from the measured ones, and within 25% four times in five, though small ones can be far off."}, "notes": ["The gradients are for atoms at rest. Vzz is the tensor's principal value of largest size. A coupling is the size of eQVzz/h, for the isotope's tabulated quadrupole moment Q (Stone, IAEA, INDC(NDS)-0833, 2021). A site's number counts its element's sites in the structure's order.", "Spin–orbit coupling is left out, which can move the gradients at and beside In. In our tests it moved some heavy elements' by next to nothing, and Bi's in Bi₂Se₃ by over half."], "caution": "Some of these results are doubtful; see the notes after them.", "values": {"sites": {"La": {"Vzz_1e21_V_per_m2": 0.84, "asymmetry": 0.0, "isotope": "139La", "quadrupole_coupling_size_MHz": 4.19, "highest_NQR_line_MHz": 0.898}, "Cu": {"Vzz_1e21_V_per_m2": -0.54, "asymmetry": 0.0, "Vzz_axis": "along c", "isotope": "63Cu", "quadrupole_coupling_size_MHz": 2.86, "highest_NQR_line_MHz": 1.43}, "In1": {"Vzz_1e21_V_per_m2": 13.1, "asymmetry": 0.08, "isotope": "115In", "quadrupole_coupling_size_MHz": 244, "highest_NQR_line_MHz": 40.6}, "In2": {"Vzz_1e21_V_per_m2": 10.8, "asymmetry": 0.0, "isotope": "115In", "quadrupole_coupling_size_MHz": 202, "highest_NQR_line_MHz": 33.7}, "In3": {"Vzz_1e21_V_per_m2": 13.7, "asymmetry": 0.12, "isotope": "115In", "quadrupole_coupling_size_MHz": 256, "highest_NQR_line_MHz": 42.7}}}, "structure": {"cell": {"a": 4.768, "c": 12.307}, "sites": [["La", "2g", 0, 0, 0.308], ["Cu", "1a", 0, 0, 0], ["In", "2e", 0, 0.5, 0.5], ["In", "2h", 0.5, 0.5, 0.3049], ["In", "4i", 0, 0.5, 0.1195]], "relaxed_in": "r²SCAN", "starting_structure": "a calculated one from the Alexandria database"}, "ground_state": {"method": "r²SCAN", "program": "dft", "energy_above_hull_meV_per_atom": 17, "magnetic_order": "none"}, "notes_on_the_results": {"notes": ["At Cu, a coarser mesh of k-points changes the gradient by 18%.", "By Löwdin's projections, Cu's d orbitals hold 9.73 electrons, and dxy + dx²−y² − (dxz + dyz)/2 − dz² is −0.01, with z along the axis of Vzz. These counts move charge from anions to cations, so they compare only between sites with like neighbours, and to about 0.03 electron. A positive imbalance makes Vzz more positive, but uneven p orbitals, which aren't counted, often outweigh it.", "At La, In1, In2 and In3, a coarser mesh of k-points may change the gradient by up to a quarter, or by 0.04 × 10²¹ V/m² where it is small."]}, "run_times": {"this_property": ["r²SCAN single point with electric field gradients (11 atoms, 726 k-points): 13 s on 16 vCPUs (AMD EPYC).", "r²SCAN single point with electric field gradients (11 atoms, 324 k-points): 19 s on 4 vCPUs (AMD EPYC).", "r²SCAN single point (11 atoms, 324 k-points): 34 s on 4 vCPUs (AMD EPYC).", "Together these used 7.0 vCPU-minutes."]}}